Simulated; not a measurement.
{"formula": "ZnBeTe2", "space_group": "Pna2_1", "property": "orbital make-up of the electronic states", "method": {"name": "r²SCAN+rVV10, with Löwdin's projections of the states", "program": "our DFT code", "known_error": "In our tests on 61 crystals, our DFT code and VASP agreed within 0.05 eV on a centre and 1 point on a share nine times in ten, but another choice of orbitals often changes a share by 10 to 60% of itself, and typically moves a centre by 0.1 eV, or by 0.3 for an early metal's d and 0.7 for a metal's p."}, "notes": ["Our DFT code projects the states on free atoms' orbitals, made orthogonal by Löwdin's method, and our own script averages over energy, so counts and shares are approximate.", "A shell's centre is the mean energy of the middle 80% of its filled states, over all its element's atoms, and its marks are the means around their 10% and 90% points. Its count includes its share of the bonds, so a formally empty shell has one too.", "In our tests against measurement (in arXiv:1505.05245 and arXiv:2007.11150), r²SCAN put the d states of Zn and Cd 1.6 to 3.2 eV too high.", "Energies are from the valence-band top, and states are counted down to −17 eV. A shell may have gaps between its marks, so its centre is a mean and needn't be a level. Weight in a distant band can pull a mark far out, and the centre too.", "The shares of the highest filled and the lowest empty state are means over any states that are degenerate with them. Those within 0.3 eV can differ, since a flatter band nearby can outweigh that state.", "These states are calculated without spin–orbit coupling, which would split Te 5p.", "The remaining notes are on the crystal's structure and ground state.", "The gap in r²SCAN+rVV10 is typically 20 to 30% too narrow, by our tests.", "With spin–orbit coupling a gap in r²SCAN+rVV10 is usually too narrow, so it needn't be nearer the real one than the gap without."], "caution": "Some of these results are doubtful; see the notes after them.", "values": {"filled_shells": {"Zn 3d": {"electrons_per_atom": 10.0, "centre_eV": -7.0, "lower_mark_eV": -7.1, "upper_mark_eV": -6.9}, "Te 5s": {"electrons_per_atom": 1.6, "centre_eV": -11.3, "lower_mark_eV": -12.0, "upper_mark_eV": -8.3}, "Te 5p": {"electrons_per_atom": 4.6, "centre_eV": -2.7, "lower_mark_eV": -5.2, "upper_mark_eV": -1.0}}, "shares_within_0.3_eV_of_the_valence_band_top_percent": {"Te 5p": 91, "Zn 3d": 2, "the rest": 7}, "shares_within_0.3_eV_of_the_conduction_band_bottom_percent": {"Te 5p": 16, "Te 5s": 8, "the rest": 75}, "shares_of_the_highest_filled_state_percent": {"Te 5p": 93, "Zn 3d": 2, "the rest": 5}, "shares_of_the_lowest_empty_state_percent": {"Te 5p": 19, "Te 5s": 5, "the rest": 76}}, "structure": {"cell": {"a": 7.128, "b": 8.268, "c": 6.81}, "sites": [["Zn", "4a", 0.0863, 0.1241, 0], ["Be", "4a", 0.0787, 0.6257, 0.0017], ["Te", "4a", 0.071, 0.6132, 0.6414], ["Te", "4a", 0.0955, 0.1368, 0.6142]], "relaxed_in": "r²SCAN+rVV10", "starting_structure": "a calculated one from the Alexandria database"}, "ground_state": {"method": "r²SCAN+rVV10", "program": "our DFT code", "energy_above_hull_meV_per_atom": 10, "magnetic_order": "none"}, "notes_on_the_results": {"notes": ["The rest of the states lies in shells that aren't named, such as most elements' outer s, or in no orbital, as between the atoms. At the conduction-band bottom it is so large that the named shells are a poor description. Most metals' empty p shells aren't projected on, so their neighbours' counts and shares take in part of that weight."]}, "run_times": {"this_property": ["Our DFT code, r²SCAN+rVV10 single point with density of states (16 atoms, 48 k-points, 448-point k-mesh for the density of states): 66 s on 16 vCPUs (AMD EPYC)."]}}